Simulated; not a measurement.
{"formula": "Cu2ZnMnTe4", "space_group": "I-42m", "property": "Bader charges", "method": {"name": "r²SCAN+rVV10, with Bader's analysis of the density", "program": "our DFT code", "known_error": "In our tests on over 100 crystals, our DFT code's and VASP's mean charges of an element differed by 0.01 e in the median, and by about 0.3 e at most, in perchlorates, where our DFT code's match a calculation with all the electrons."}, "notes": ["A Bader charge is not an oxidation state: in a salt it's usually smaller, and in an alloy it also counts how the atoms share the space.", "Our own script averages the atoms' charges, and gives any maximum of the density on a bond between two like atoms of a non-metal or metalloid to those atoms.", "Electrons between the atoms, as in an electride, count as an atom's unless the density has a maximum there.", "The values leave out spin–orbit coupling.", "The remaining notes are on the crystal's structure and ground state.", "r²SCAN+rVV10 can give a metal moments that are too large, or that the real one lacks, and can choose the wrong order."], "structure": {"cell": {"a": 5.974, "c": 11.982}, "sites": [["Cu", "4d", 0, 0.5, 0.25], ["Zn", "2a", 0, 0, 0], ["Mn", "2b", 0, 0, 0.5], ["Te", "8i", 0.2514, 0.2514, 0.3686]], "relaxed_in": "r²SCAN+rVV10", "starting_structure": "a calculated one from the Open Quantum Materials Database"}, "values": {"mean_charges_e": {"Cu": 0.24, "Zn": 0.55, "Mn": 0.9, "Te": -0.48}, "mean_basin_volumes_Å3": {"Cu": 16.5, "Zn": 16.8, "Mn": 16.2, "Te": 37.0}}, "ground_state": {"method": "r²SCAN+rVV10", "program": "our DFT code", "energy_above_hull_meV_per_atom": 76, "magnetic_order": "ferromagnetic"}, "run_times": {"this_property": ["Our DFT code, r²SCAN+rVV10 single point with Bader charges (8 atoms, 720 k-points, spin-polarised): 72 s on 16 vCPUs (AMD EPYC)."]}}